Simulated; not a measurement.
{"formula": "ScPO4", "space_group": "I4_1/amd", "property": "the optical frequencies, with the atoms that move in each", "method": {"name": "lattice dynamics at Γ, starting from the crystal as relaxed in HSE06", "program": "our DFT code", "run_in": "HSE06", "as_run": ["Our DFT code calculated the vibrations at Γ by perturbation theory in HSE06, for the relaxed crystal. The force constants come from a coarser k-mesh than usual, and are corrected by the change that r²SCAN shows between the two."], "in_general": "The harmonic frequencies at the zone centre of the primitive cell are calculated in the ground state's own method and magnetic order, for a metal or an insulator. They leave out the longitudinal shift, anharmonicity and the rest of the zone, so they can't show that a crystal is stable. Against 15 or more crystals' measurements, r²SCAN's and HSE06's highest frequency was typically 2 or 3% off, more if soft. Our DFT code gives the force constants, or VASP the forces on displaced atoms, from which our own scripts take them. The scripts impose the crystal's symmetry and the acoustic sum rule, and find the modes."}, "notes": ["Our DFT code calculated the vibrations at Γ by perturbation theory in HSE06, for the relaxed crystal. The force constants come from a coarser k-mesh than usual, and are corrected by the change that r²SCAN shows between the two."], "values": {"lowest_optical_vibration_at_Γ_in_cm⁻¹": 134, "highest_vibration_at_Γ_without_the_longitudinal_shift_in_cm⁻¹": 1098}, "structure": {"origin_choice": 2, "cell": {"a": 6.601, "c": 5.777}, "sites": [["Sc", "4a", 0, 0.75, 0.125], ["P", "4b", 0, 0.25, 0.375], ["O", "16h", 0, 0.0705, 0.2062]], "relaxed_in": "HSE06", "starting_structure": "a measured one from the Crystallography Open Database"}, "notes_on_the_results": {"notes": ["Optical vibrations at Γ in cm⁻¹, each with the element that has the largest share of its kinetic energy: 134 (100% O), 188 (×2, 88% O), 231 (×2, 50% Sc), 238 (88% Sc), 263 (100% O), 265 (×2, 67% Sc), 314 (×2, 45% Sc), 321 (60% Sc), 325 (100% O), 342 (64% O), 351 (×2, 99% O), 437 (100% O), 476 (100% O), 508 (×2, 71% O), 568 (100% O), 594 (×2, 77% O), 647 (60% O), 670 (70% O), 1005 (×2, 59% O), 1011 (100% O), 1034 (100% O), 1053 (×2, 60% O), 1091 (55% O), 1098 (62% O). In a polar crystal these are the transverse frequencies.", "Each element's frequency in cm⁻¹, if one of its atoms moved in every primitive cell, all in step, with the other atoms held, as a root mean square over sites and directions: Sc 273, P 747 and O 612. The root mean square of all the frequencies at Γ, with the three acoustic ones as zero, is 596 cm⁻¹."]}, "run_times": {"this_calculation": ["Our DFT code, HSE06 DFPT Γ-point phonons with their ground state (12 atoms, 45 k-points): 3.5 min on 16 vCPUs (Intel Xeon).", "Our DFT code, r²SCAN DFPT Γ-point phonons with their ground state (12 atoms, 45 k-points): 11 s on 4 vCPUs (AMD EPYC).", "Our DFT code, r²SCAN DFPT Γ-point phonons with their ground state (12 atoms, 72 k-points): 36 s on 16 vCPUs (Intel Xeon).", "Together these used 66 vCPU-minutes."]}}